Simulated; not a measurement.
{"formula": "CsTlSc2S4", "space_group": "P-6m2", "property": "relaxed structure and formation energy", "method": {"name": "r²SCAN", "program": "our DFT code", "known_error": "On compounds other than oxides and halides in our tests, it missed measured formation enthalpies by 0.06 eV per atom and volumes by 1.6% on average. Its competing phases and elements may have used any of our builds. Put on one zero, their energies agreed within 0.13 meV per atom in nine of ten, but about one magnetic run in fifty ended in another state."}, "notes": ["A learned potential took the relaxation's first steps, and DFT finished it. No distortion of lower symmetry was looked for, except any that an order of spins or orbitals brings, so the crystal may be unstable against one.", "The values with spin–orbit coupling rest on a further run, with no atom moved. All the others leave it out. In our tests on six compounds, our DFT code and VASP differed by 0.01 eV per atom on average in the coupling's effect on the formation energy.", "The hull is built from a list of measured and predicted phases of these elements, in the same method. Most of those were relaxed by a learned potential and then loosely by DFT, which in a few left the potential's cell as it was.", "In our tests the cohesive energies of 22 transition metals missed by 0.4 eV per atom on average, and a compound carries its elements' errors in proportion.", "Without spin–orbit coupling, which lowers free atoms of Tl, Pb, Bi and Po, the cohesive energy is too high.", "A label such as S1 counts that element's sites, in the structure's order.", "Our list of phases has no other structure of this formula, so none was compared.", "The gap in r²SCAN is typically 20 to 30% too narrow, by our tests."], "values": {"formation_energy_eV_per_atom": -1.78, "energy_above_hull_meV_per_atom": 8, "cohesive_energy_eV_per_atom": 4.61, "band_gap_eV": 1.61, "gap_is_direct": false, "least_direct_gap_eV": 2.37, "density_g_per_cm3": 4.7, "volume_Å3_per_atom": 24.53, "magnetic_order": "none", "formation_energy_with_spin_orbit_eV_per_atom": -1.761, "band_gap_with_spin_orbit_eV": 1.56, "least_direct_gap_with_spin_orbit_eV": 2.34, "dimensions_of_bonding": 3, "is_polar": false, "nearest_neighbours_Å": {"Sc–S": 2.62, "Tl–S": 3.2, "Cs–S": 3.42}, "neighbours": {"Cs": "6 S at 3.42 Å [distorted CsS₆ trigonal prism]", "Tl": "6 S at 3.20 Å [TlS₆ trigonal prism]", "Sc": "6 S at 2.62 Å [ScS₆ octahedron, angles 86 to 94°]", "S1": "3 Sc at 2.62 Å and 3 Tl at 3.20 Å", "S2": "3 Sc at 2.62 Å and 3 Cs at 3.42 Å"}, "shortest_distances_of_other_pairs_Å": {"Cs–Cs": 3.83, "Tl–Tl": 3.83, "Sc–Sc": 3.83}, "lowest_mixture_of_other_formulas": [{"formula": "CsSc3S5", "space_group": "Pnma", "share_of_atoms": 0.375, "formation_energy_eV_per_atom": -2.153, "structure_is_from": "OQMD"}, {"formula": "CsScS2", "space_group": "P6_3/mmc", "share_of_atoms": 0.333, "formation_energy_eV_per_atom": -1.97, "structure_is_by_analogy": true}, {"formula": "Tl3ScS3", "space_group": "P2_1/m", "share_of_atoms": 0.292, "formation_energy_eV_per_atom": -1.109, "structure_is_from": "Alexandria"}], "energy_above_that_mixture_meV_per_atom": 8}, "structure": {"cell": {"a": 3.834, "c": 15.414}, "sites": [["Cs", "1a", 0, 0, 0], ["Tl", "1d", "1/3", "2/3", 0.5], ["Sc", "2i", "2/3", "1/3", 0.2594], ["S", "2g", 0, 0, 0.3498], ["S", "2h", "1/3", "2/3", 0.1687]], "relaxed_in": "r²SCAN", "before_relaxation": {"source": "a calculated one from the Open Quantum Materials Database", "space_group": "P-6m2", "cell": {"a": 3.848, "c": 15.388}, "sites": [["Cs", "1a", 0, 0, 0], ["Tl", "1d", "1/3", "2/3", 0.5], ["Sc", "2i", "2/3", "1/3", 0.259], ["S", "2g", 0, 0, 0.3497], ["S", "2h", "1/3", "2/3", 0.168]]}}, "notes_on_the_results": {"notes": ["Through its 6 S, Tl shares edges with 6 Tl and 6 Sc, and corners with 6 Sc. Through its 6 S, Sc shares edges with 3 Tl and 6 Sc, and corners with 3 Tl. That count leaves out Cs.", "The formation energy is relative to bcc Cs, hcp Tl, hcp Sc (ferromagnetic in r²SCAN, unlike the real metal; the moments lower that metal by about 40 meV per Sc atom) and orthorhombic S₈.", "No moments survive from a start with parallel spins.", "The band gap is indirect, from A to M. The least direct gap lies at A."]}, "run_times": {"relaxation_and_ground_state": ["The learned potential PET-MAD, first guess at the structure, which DFT may not use (8 atoms): 18 s on 4 vCPUs (AMD EPYC).", "Our DFT code, r²SCAN single point, 2 runs (8 atoms): 4 s (50 k-points) and 9 s (72 k-points, spin-polarised) on 4 vCPUs (AMD EPYC).", "Our DFT code, r²SCAN relaxation, 2 runs (8 atoms): 9 s (72 k-points, 5 steps) and 13 s (300 k-points, 4 steps) on 4 vCPUs (AMD EPYC).", "Our DFT code, r²SCAN single point with band energies, 2 runs (8 atoms, 72 k-points): 7 s (bands at 25 k-points) and 9 s (bands at 57 k-points) on 4 vCPUs (AMD EPYC).", "Our DFT code, r²SCAN+SOC single point with band energies (8 atoms, 50 k-points, bands at 9 k-points): 9 s on 4 vCPUs (AMD EPYC).", "Together these used 5.2 vCPU-minutes."]}}